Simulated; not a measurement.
{"formula": "La2PdAu3Si4", "space_group": "P-4m2", "property": "electric field gradients and quadrupole couplings", "method": {"name": "r²SCAN", "program": "our DFT code", "known_error": "These runs use's own PAW data, which differ from the ground state's."}, "notes": ["The gradients are for atoms at rest. Vzz is the tensor's principal value of largest size. A coupling is the size of eQVzz/h, for the isotope's tabulated quadrupole moment Q (Stone, IAEA, INDC(NDS)-0833, 2021). A site's number counts its element's sites in the structure's order.", "Spin–orbit coupling is left out, which can move the gradients at and beside Au. In our tests it moved some heavy elements' by next to nothing, and Bi's in Bi₂Se₃ by over half."], "caution": "Some of these results are doubtful; see the notes after them.", "structure": {"cell": {"a": 4.382, "c": 10.095}, "sites": [["La", "2g", 0, 0.5, 0.2503], ["Pd", "1a", 0, 0, 0], ["Au", "1b", 0.5, 0.5, 0], ["Au", "2g", 0, 0.5, 0.624], ["Si", "1c", 0.5, 0.5, 0.5], ["Si", "1d", 0, 0, 0.5], ["Si", "2g", 0, 0.5, 0.8735]], "relaxed_in": "r²SCAN", "starting_structure": "a calculated one from the Alexandria database"}, "values": {"sites": {"La": {"Vzz_1e21_V_per_m2": 3.11, "asymmetry": 0.36, "isotope": "139La", "quadrupole_coupling_size_MHz": 15.5, "highest_NQR_line_MHz": 3.28}, "Pd": {"Vzz_1e21_V_per_m2": -3.42, "asymmetry": 0.0, "isotope": "105Pd", "quadrupole_coupling_size_MHz": 54.6, "highest_NQR_line_MHz": 16.4}, "Au1": {"Vzz_1e21_V_per_m2": -11.7, "asymmetry": 0.0, "Vzz_axis": "along c", "isotope": "197Au", "quadrupole_coupling_size_MHz": 155, "highest_NQR_line_MHz": 77.4}, "Au2": {"Vzz_1e21_V_per_m2": -2.84, "asymmetry": 0.04, "Vzz_axis": "along c (towards a neighbouring Si)", "isotope": "197Au", "quadrupole_coupling_size_MHz": 37.6, "highest_NQR_line_MHz": 18.8}, "Si1": {"Vzz_1e21_V_per_m2": -3.64, "asymmetry": 0.0}, "Si2": {"Vzz_1e21_V_per_m2": -3.61, "asymmetry": 0.0}, "Si3": {"Vzz_1e21_V_per_m2": -1.18, "asymmetry": 0.73}}}, "ground_state": {"method": "r²SCAN", "program": "our DFT code", "energy_above_hull_meV_per_atom": 36, "magnetic_order": "none"}, "notes_on_the_results": {"notes": ["At Au2, a coarser mesh of k-points changes the gradient by 21%.", "By Löwdin's projections in our DFT code, Au1's d orbitals hold 9.52 electrons, and dxy + dx²−y² − (dxz + dyz)/2 − dz² is +0.01, with z along the axis of Vzz; Au2's d orbitals hold 9.46 electrons, and dxy + dx²−y² − (dxz + dyz)/2 − dz² is −0.01, with z along the axis of Vzz. These counts move charge from anions to cations, so they compare only between sites with like neighbours, and to about 0.03 electron. A positive imbalance makes Vzz more positive, but uneven p orbitals, which aren't counted, often outweigh it.", "The gradient at Pd is what is left of large parts that cancel. In our repeats of gradients over 0.3 × 10²¹ V/m² that passed our other checks, our DFT code's and VASP's sizes differed by over a quarter at 3 of 36 sites of Pd.", "The gradient at Au1 and Au2 is less sure than the known error says. Those of linear gold(I) were 11 to 38% too small, and those of square-planar gold(III) up to 1.9 mm/s off, most of all where the measured one is near zero.", "At La, Pd, Si1, Si2 and Si3, a coarser mesh of k-points may change the gradient by up to a quarter, or by 0.04 × 10²¹ V/m² where it is small."]}, "run_times": {"this_property": ["Our DFT code, r²SCAN single point with electric field gradients (10 atoms, 2,028 k-points): 95 s on 4 vCPUs (Intel Xeon).", "Our DFT code, r²SCAN single point with electric field gradients on a coarser k-mesh as a check (10 atoms, 968 k-points): 71 s on 4 vCPUs (Intel Xeon).", "Our DFT code, r²SCAN single point (10 atoms, 486 k-points): 33 s on 4 vCPUs (AMD EPYC).", "Together these used 13 vCPU-minutes."]}}